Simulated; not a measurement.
{"material": "amorphous SiO₂/largely crystalline HfO₂ with an oxide layer of 75% Yb and 25% Ti", "family": "dipole layers between amorphous silica and largely crystalline hafnia", "design": {"dopant": "Ti", "codopant": "Yb", "share": 75}, "added_cations_1e14_per_cm2": {"Ti": 1.81, "Yb": 5.44}, "method": "Learned potentials made this structure. NEP89 quenched the two films, and PET-MAD relaxed them, and then, with every mass set to 25 u, melted the middle of the stack at 5000 K, held it at 3200 K for 4.5 ps, cooled it to 1400 K in 9 ps and then to 100 K, and relaxed it. r²SCAN in VASP at 420 eV (PAW, Γ point, dipole correction) then relaxed it for up to 12 steps, towards 0.12 eV/Å. Atoms tagged 0 stayed where the potentials put them, and those tagged 2 moved as one body. A threshold shift is the vacuum step of a blank, which is the same stack with a layer of HfO₂, less this stack's. The learned potential is poor for open 4f shells, so it melted Lu in place of Yb, and only the DFT relaxation tells the two apart. There Yb is trivalent, with its 4f electrons held in the core, so their levels are left out of the gap. Our DFT code has no PAW file of Eu, Gd or Yb with 4f in the core, so VASP calculated these cells. The undoped ones are our DFT code's.", "check_against_measurements": "This method missed its check: for six elements, differences between mean shifts were 0.32 V off, where 0.25 was allowed and predicting no change gives 0.44. That supports a large change's direction, and not its size. The other quantities are unchecked. Measured with Ti alone, in other stacks: about +0.25 V for 1 nm of its oxide (Maeng et al., Applied Physics Letters 96, 082905, 2010). No measured shift was compared for Yb.", "limits": "There is no silicon channel, gate metal or fixed charge, and the layer was put at the interface by hand. The potentials have no explicit long-range electrostatics. PET-MAD's energies favour large dipoles more than r²SCAN's do, so it probably exaggerates differences between layers. The slab's free faces can set its gap. The melt's height is fixed by an assumed volume for each oxide, which the added thickness mostly repeats.", "note": "This is one small glass. Its step scatters from glass to glass by 0.6 to 1.2 V, depending on the layer, so only the mean of many is a prediction. A state's shares are of its weight inside VASP's PAW spheres, and another division would give other shares.", "zero_of_the_shifts": "The blank only adds HfO₂ to HfO₂, which should shift nothing, yet its vacuum step lies 0.26 ± 0.05 V from that of the stack with no layer, for an unknown cause. So the zero of these shifts is unsure by about that much, and those from the blank were mostly more negative than the measured ones. This layer's mean shift is negative from the blank and positive from the stack with no layer, so the calculation doesn't show which way it moves a threshold.", "threshold_shift_of_all_cells_V": {"mean": -0.137, "standard_error": 0.068, "cells": 126, "mean_from_the_stack_with_no_layer": 0.123}, "r2SCAN": {"vacuum_step_hafnia_less_silica_eV": -1.267, "slab_gap_eV": 3.117, "highest_filled_state_shares": {"O": 0.95, "Si": 0.0, "Hf": 0.05, "Yb": 0.0, "Ti": 0.0}, "lowest_empty_state_shares": {"O": 0.09, "Si": 0.0, "Hf": 0.06, "Yb": 0.02, "Ti": 0.82}, "threshold_shift_V": -0.116, "largest_force_left_eV_per_angstrom": 0.306, "dopants": {"Ti": {"effective_coordination_number": 4.31, "oxygen_bond_angstrom": 1.873, "share_of_its_oxygens_on_Si": 0.33, "share_of_its_oxygens_on_Hf": 0.56}, "Yb": {"effective_coordination_number": 5.08, "oxygen_bond_angstrom": 2.179, "share_of_its_oxygens_on_Si": 0.5, "share_of_its_oxygens_on_Hf": 0.68}}, "Si_O_Si_bridges": 40, "oxygens_on_one_Si": 16, "O_O_bonds": 0}, "structure_from_the_learned_potentials": {"cell_angstrom": [10.5, 10.5, 29.0], "elements": "O O O O O O O O Si O Si O O O Si O Si O O Si O Si O O Si Si Si O O O Si O O O Si O Si O O O Si O O O O O O O O Si Si Si Si O Si O O O O Si O O Si O Si O Si O O O Si Si Hf O O Hf Hf O O O O Hf O O O O O Hf O Hf O O O O Hf O O Hf O Hf O Hf O O O O O O Hf O O O O Hf Hf Hf O Hf O O Hf O O O Hf O Hf O O O Hf Hf O O Hf O Hf O O O Hf O Hf O Yb O Yb O O O O O Yb O Ti Ti Yb O O O O O O Yb Yb", "tags": "001010101101101100101000000111100101010101101000101000101111001110101011212122221212212111121121211212122211222212112122112122122122112111121211111111111111111111111", "positions_angstrom": [[5.346, 7.885, 5.506], [6.791, 5.822, 5.906], [8.094, 10.115, 10.252], [0.037, 2.566, 6.722], [6.298, 8.561, 14.499], [3.437, 4.273, 8.14], [9.655, 5.042, 9.968], [1.665, 0.792, 5.753], [3.62, 8.155, 11.497], [6.808, 1.942, 10.096], [1.586, 2.216, 6.516], [6.934, 4.526, 9.589], [8.811, 7.639, 11.137], [2.336, 8.826, 7.252], [7.985, 1.037, 9.46], [10.198, 6.838, 13.428], [7.77, 0.373, 6.354], [4.191, 5.452, 5.882], [5.778, 3.783, 11.779], [1.474, 7.513, 7.728], [2.12, 8.793, 11.661], [8.383, 5.905, 6.176], [7.542, 0.557, 7.95], [5.347, 9.317, 7.702], [9.937, 8.491, 5.966], [5.214, 8.133, 8.816], [2.143, 9.734, 5.891], [0.475, 2.829, 12.154], [4.416, 9.08, 12.588], [4.115, 8.376, 9.968], [9.973, 1.63, 11.439], [5.153, 6.782, 7.901], [8.458, 3.424, 8.041], [2.416, 0.693, 13.136], [2.932, 2.97, 8.955], [0.434, 0.315, 11.46], [5.375, 6.476, 6.304], [6.892, 8.714, 12.102], [8.534, 5.994, 7.801], [8.689, 1.731, 12.362], [9.028, 3.075, 6.543], [6.144, 0.455, 13.424], [3.197, 3.715, 12.31], [8.937, 9.77, 6.055], [8.585, 5.015, 12.882], [9.098, 7.178, 5.429], [3.725, 9.862, 5.45], [1.899, 6.135, 6.948], [9.444, 1.704, 9.876], [8.52, 4.809, 8.911], [5.874, 9.376, 13.174], [2.922, 4.879, 6.71], [5.168, 9.394, 6.073], [10.449, 7.977, 7.42], [5.776, 1.267, 14.801], [0.84, 8.941, 5.186], [6.644, 8.02, 9.584], [1.811, 3.283, 10.05], [6.043, 0.236, 16.025], [1.77, 3.729, 11.596], [6.382, 10.398, 5.64], [2.355, 1.893, 7.902], [7.665, 8.644, 10.64], [4.436, 2.782, 9.686], [2.778, 1.276, 14.64], [8.192, 1.866, 5.846], [1.446, 10.074, 12.472], [2.261, 3.598, 5.918], [1.503, 7.21, 9.3], [8.988, 4.465, 5.691], [10.491, 8.118, 14.419], [5.938, 3.326, 10.187], [3.761, 2.255, 23.388], [8.936, 0.375, 16.611], [2.472, 4.008, 23.758], [2.267, 9.102, 19.712], [1.096, 4.007, 22.288], [10.473, 9.257, 21.992], [7.753, 5.75, 21.798], [7.748, 9.252, 21.797], [1.502, 0.539, 20.117], [3.758, 9.255, 23.389], [7.457, 7.136, 16.265], [5.226, 5.756, 21.991], [4.912, 7.505, 23.81], [4.542, 4.228, 16.724], [2.5, 9.255, 21.806], [5.103, 7.74, 18.566], [6.07, 5.688, 13.669], [7.59, 9.275, 16.036], [0.899, 5.124, 15.196], [7.718, 7.504, 23.75], [6.605, 0.486, 20.021], [4.192, 2.053, 18.785], [1.095, 7.508, 22.29], [9.164, 0.195, 19.572], [2.467, 0.505, 23.76], [2.494, 4.338, 15.977], [3.516, 7.277, 19.571], [3.763, 5.755, 23.386], [6.682, 3.731, 20.06], [6.347, 4.006, 22.283], [3.926, 9.527, 18.524], [10.158, 7.508, 23.814], [4.914, 4.005, 23.811], [2.47, 7.508, 23.762], [8.783, 7.46, 18.783], [1.158, 3.991, 20.17], [9.006, 9.255, 23.381], [2.503, 5.759, 21.805], [10.476, 2.257, 21.992], [5.222, 9.257, 21.993], [6.068, 5.896, 18.15], [9.008, 2.256, 23.382], [2.392, 2.447, 19.63], [10.389, 4.6, 13.669], [4.909, 0.506, 23.813], [7.865, 2.099, 19.675], [7.716, 0.508, 23.746], [10.156, 0.506, 23.81], [0.009, 0.658, 18.121], [6.735, 2.299, 17.89], [7.719, 4.008, 23.759], [0.88, 7.828, 15.68], [6.339, 0.507, 22.281], [7.75, 2.264, 21.798], [8.396, 2.684, 16.453], [10.479, 5.758, 21.997], [10.161, 4.004, 23.812], [9.312, 2.436, 18.29], [1.093, 0.507, 22.288], [9.008, 5.754, 23.384], [8.247, 4.602, 17.048], [1.422, 2.04, 17.963], [6.342, 7.507, 22.28], [6.358, 7.826, 20.162], [2.136, 5.704, 19.596], [6.769, 9.168, 17.965], [1.159, 9.445, 18.043], [2.501, 2.253, 21.806], [7.943, 9.035, 19.71], [5.224, 2.257, 21.993], [5.251, 3.84, 18.586], [2.075, 5.338, 17.676], [7.93, 7.012, 13.268], [8.929, 8.584, 14.671], [2.511, 8.728, 16.501], [3.669, 5.272, 14.511], [9.296, 3.24, 14.769], [4.348, 7.538, 16.655], [2.778, 0.04, 15.654], [3.845, 6.594, 11.908], [5.43, 0.518, 18.138], [1.956, 2.581, 15.099], [7.9, 6.216, 17.751], [4.433, 5.092, 12.818], [0.181, 6.644, 10.771], [1.124, 7.494, 20.158], [1.129, 5.167, 12.001], [6.804, 2.498, 15.001], [0.61, 9.386, 13.638], [3.683, 4.317, 19.688], [4.317, 1.859, 14.622], [5.401, 5.957, 15.747], [7.506, 3.249, 13.066]]}, "structure_after_r2SCAN": {"cell_angstrom": [10.5, 10.5, 29.0], "elements": "O O O O O O O O Si O Si O O O Si O Si O O Si O Si O O Si Si Si O O O Si O O O Si O Si O O O Si O O O O O O O O Si Si Si Si O Si O O O O Si O O Si O Si O Si O O O Si Si Hf O O Hf Hf O O O O Hf O O O O O Hf O Hf O O O O Hf O O Hf O Hf O Hf O O O O O O Hf O O O O Hf Hf Hf O Hf O O Hf O O O Hf O Hf O O O Hf Hf O O Hf O Hf O O O Hf O Hf O Yb O Yb O O O O O Yb O Ti Ti Yb O O O O O O Yb Yb", "tags": "001010101101101100101000000111100101010101101000101000101111001110101011212122221212212111121121211212122211222212112122112122122122112111121211111111111111111111111", "positions_angstrom": [[5.346, 7.885, 5.506], [6.791, 5.822, 5.906], [8.056, 10.056, 10.264], [0.037, 2.566, 6.722], [6.214, 8.268, 14.402], [3.437, 4.273, 8.14], [9.664, 4.993, 9.97], [1.665, 0.792, 5.753], [3.558, 7.979, 11.463], [6.845, 1.924, 10.148], [1.586, 2.216, 6.516], [6.926, 4.51, 9.598], [8.817, 7.522, 11.032], [2.336, 8.826, 7.252], [7.979, 0.978, 9.467], [10.001, 6.492, 13.262], [7.77, 0.373, 6.354], [4.191, 5.452, 5.882], [5.735, 3.667, 11.779], [1.474, 7.513, 7.728], [2.02, 8.505, 11.723], [8.383, 5.905, 6.176], [7.542, 0.557, 7.95], [5.347, 9.317, 7.702], [9.937, 8.491, 5.966], [5.214, 8.133, 8.816], [2.143, 9.734, 5.891], [0.448, 2.646, 12.127], [4.353, 8.906, 12.548], [4.094, 8.316, 9.967], [10.005, 1.432, 11.384], [5.153, 6.782, 7.901], [8.458, 3.424, 8.041], [2.14, 0.191, 13.433], [2.932, 2.97, 8.955], [0.558, 0.192, 11.323], [5.375, 6.476, 6.304], [6.858, 8.505, 12.04], [8.534, 5.994, 7.801], [8.746, 1.413, 12.348], [9.028, 3.075, 6.543], [6.127, 0.226, 13.359], [3.156, 3.463, 12.305], [8.937, 9.77, 6.055], [8.354, 4.642, 12.854], [9.098, 7.178, 5.429], [3.725, 9.862, 5.45], [1.899, 6.135, 6.948], [9.463, 1.607, 9.84], [8.52, 4.809, 8.911], [5.83, 9.143, 13.108], [2.922, 4.879, 6.71], [5.168, 9.394, 6.073], [10.449, 7.977, 7.42], [5.655, 0.938, 14.764], [0.84, 8.941, 5.186], [6.651, 7.988, 9.531], [1.788, 3.244, 10.03], [5.911, -0.148, 15.931], [1.737, 3.576, 11.598], [6.382, 10.398, 5.64], [2.355, 1.893, 7.902], [7.683, 8.552, 10.604], [4.444, 2.749, 9.656], [2.681, 0.912, 14.805], [8.192, 1.866, 5.846], [1.243, 9.775, 12.456], [2.261, 3.598, 5.918], [1.511, 7.194, 9.299], [8.988, 4.465, 5.691], [10.285, 7.806, 14.209], [5.934, 3.298, 10.176], [3.35, 1.689, 23.319], [8.726, -0.291, 16.658], [2.061, 3.442, 23.689], [1.871, 8.526, 19.661], [0.685, 3.441, 22.219], [10.062, 8.692, 21.922], [7.342, 5.184, 21.728], [7.337, 8.686, 21.728], [1.073, -0.036, 20.062], [3.347, 8.689, 23.319], [7.127, 6.69, 16.301], [4.816, 5.19, 21.921], [4.501, 6.939, 23.74], [4.258, 3.812, 16.665], [2.089, 8.69, 21.736], [4.735, 7.238, 18.565], [5.912, 5.48, 13.681], [7.373, 8.796, 16.06], [0.708, 4.83, 15.059], [7.307, 6.938, 23.68], [6.172, -0.042, 19.927], [3.831, 1.556, 18.717], [0.684, 6.942, 22.221], [8.749, -0.278, 19.607], [2.056, -0.06, 23.69], [2.282, 4.059, 15.889], [3.123, 6.737, 19.502], [3.352, 5.189, 23.317], [6.261, 3.189, 20.028], [5.936, 3.441, 22.214], [3.568, 9.003, 18.543], [9.747, 6.942, 23.744], [4.503, 3.44, 23.741], [2.059, 6.942, 23.692], [8.451, 7.116, 18.745], [0.792, 3.44, 20.107], [8.595, 8.689, 23.312], [2.092, 5.193, 21.735], [10.065, 1.692, 21.923], [4.811, 8.692, 21.924], [5.729, 5.405, 18.141], [8.597, 1.691, 23.312], [2.034, 1.91, 19.579], [10.201, 4.309, 13.548], [4.498, -0.059, 23.743], [7.448, 1.56, 19.603], [7.305, -0.058, 23.676], [9.746, -0.06, 23.74], [-0.345, 0.098, 18.182], [6.38, 1.833, 17.828], [7.308, 3.443, 23.689], [0.986, 7.686, 15.214], [5.928, -0.059, 22.211], [7.339, 1.698, 21.728], [8.177, 2.392, 16.442], [10.068, 5.192, 21.928], [9.75, 3.439, 23.742], [8.948, 1.896, 18.258], [0.682, -0.059, 22.219], [8.597, 5.188, 23.314], [7.997, 4.204, 17.115], [1.04, 1.473, 17.963], [5.931, 6.941, 22.21], [6.003, 7.282, 20.109], [1.762, 5.157, 19.542], [6.348, 8.697, 17.908], [0.844, 8.904, 17.957], [2.09, 1.687, 21.737], [7.491, 8.619, 19.67], [4.813, 1.692, 21.923], [4.888, 3.331, 18.535], [1.749, 4.889, 17.606], [7.751, 6.673, 13.143], [8.758, 8.008, 14.749], [2.372, 8.389, 16.498], [3.503, 5.012, 14.462], [9.11, 2.941, 14.776], [4.095, 7.088, 16.627], [2.913, -0.2, 15.954], [3.795, 6.407, 11.82], [4.995, 0.027, 17.938], [1.843, 2.218, 15.217], [7.558, 5.813, 17.825], [4.337, 4.901, 12.787], [0.216, 6.576, 10.792], [0.74, 6.933, 20.102], [1.076, 4.986, 12.016], [6.629, 2.207, 14.999], [0.036, 9.083, 13.244], [3.293, 3.785, 19.603], [4.187, 1.483, 14.516], [5.202, 5.542, 15.742], [7.4, 2.809, 13.021]]}, "run_times": ["melt and quench of 2 cells with the learned potential PET-MAD, 64 runs (165 atoms): 2,220 to 6,643 s each on 4 vCPUs (AMD EPYC, Intel Xeon).", "r²SCAN relaxation in VASP, 127 runs (165 atoms): 1,233 to 15,288 s each on 16 vCPUs (AMD EPYC, Intel Xeon).", "HSE06 single point in VASP, 4 runs (165 atoms): 1,239 to 1,842 s each on 16 vCPUs (AMD EPYC, Intel Xeon)."]}